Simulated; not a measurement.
{"what": "the Al 2p, O 1s and W 4f XPS lines at a defect", "defect": "Al in place of W", "place": "in the electrode's outer plane at interface 1", "stack": "amorphous Al₂O₃ between W(110) electrodes with 6.2 more O per nm²", "model": "The clean cell has 259 atoms and an area of 114 Å², with sides of 10.4 and 11.0 Å. It repeats the electrode and the oxide with no vacuum, so it's a shorted capacitor with two interfaces, whose outer planes of metal are 19.1 Å apart. The electrode is 5 atomic planes of bcc W(110). It has r²SCAN's lattice. The oxide has 7 O atoms beyond its formula for each interface. So thin a glass lies partly in layers along the electrodes. The learned potential PET-MAD melted the oxide and cooled it over 19 ps to its bulk's density, with springs that kept the electrode whole and the layers from mixing. r²SCAN took the lowest of 3 such stacks, tried 14 local disturbances on it (none of the last round lowered it by over 0.06 eV), and relaxed its atoms and period. It is one model, and a real interface has many structures. A barrier comes from a straight line through the oxide's inner potentials, extended towards the metal, though in a glass they can bend. ", "method": "XPS binding energies by ΔSCF in VASP 6.6.1, with plane waves to 420 eV and PAW potentials, in the meta-GGA r²SCAN, the meta-GGA LAK and the GGA PBEsol, each self-consistent. A binding energy is the total energy with one core electron taken from one atom, less the ground state's, with the atoms held. The valence electrons relax about the hole. The hole is spherical and has no spin, and the other core electrons are frozen, so there are no multiplets, spin–orbit splittings, satellites or widths. The structures were relaxed beforehand in our DFT code's r²SCAN. The runs have the one k-point (¼, ¼, 0), 0.2 eV of Gaussian smearing and no spin. The electron goes to the Fermi level, so the cell stays neutral. The hole's periodic images are removed by this study's own model of a Gaussian charge between grounded plates, with the oxide's calculated optical permittivity. The metal's electrons screen the hole, partly on its own atom, whose gain is counted in the bands within about 1 eV of the Fermi level. Holes are made only in the metal and within about 5.5 Å of it, since in so small a cell a further one and its images can pull the oxide's conduction band down to the Fermi level. The defect has the lowest form that a search found near its site, from starts that were built by rule or proposed by learned potentials. It's named as it was built, and its bonds show what it became. Only a few of the added and near atoms have a hole. Most near ones were picked for a bond to an added atom or for the largest change of their potential in our DFT code, so they aren't typical. The Fermi level sets its charge. Its own images are removed by that model too, with the static permittivity and a charge that is fitted to the far atoms' levels. The PAW files are Al_GW, O and W_sv_GW. Where mixing didn't settle, a run went on by direct minimisation, and any error from FEXCP is that first try's.", "known_errors": "Against measurements, this study's HSE06 values (r²SCAN's at metals) were off on average by 0.32 eV (28.4%) in 55 shifts of atoms at interfaces or defects (with the right sign in 50 of the 51 of 0.3 eV or more), 0.33 eV (12.1%) in 16 shifts between layers (with the right sign in 16 of the 16 of 0.3 eV or more) and 0.42 eV (42% of a typical shift of 1 eV) in 38 lines counted from another element's or from a metal's Fermi level. Our marks are 25% with nine right signs in ten for each of the first two groups, and 0.5 eV for the third. By those, the first misses. Without GeO₂'s values, whose miss led us to change Ge's PAW file, the first group was 0.29 eV (26.6%) off, and the first misses. 49 more measured values have no calculated one. A measured peak's assignment to a bonding is itself often inferred, and some were measured on another shell, as Ga's and Ge's 3d. Of the shifts in the first two groups, O's 12 were 0.50 eV (32.1%) off; W's 3 were 0.08 eV (22%) off, too small. As a test of the frozen core, HSE06's shifts between gas molecules were set against all-electron ΔSCF in PySCF: Al 2p was, on average over 2 shifts, 0.15 eV (12%) off; O 1s was, on average over 15 shifts, 0.02 eV (1%) off; W 4f was, in one shift, 0.20 eV (5%) too large. The oxide's binding energies include this model's interface dipole, and are probably too high: against 18 measurements, such stacks' barriers for electrons in our DFT code's HSE06 were 0.8 eV off on average (25%) with oxidised interfaces and 1.3 eV (42%) with stoichiometric ones, mostly too low. In r²SCAN, in two stacks on Ru, a 4 × 4 mesh of k-points lowered the metal's line by 0.12 to 0.13 eV, which can be most of a metal atom's shift, and six of the oxide's by up to 0.06 eV (6% of a shift of 1 eV). In four stacks, twice the area moved eight of the oxide's lines by −0.07 to +0.12 eV. It raised most those whose hole draws part of an electron into the oxide, as happens where the barrier is low. ", "notes": ["With the defect, 5 bonds beyond the defect's own atoms have formed or broken, so the changes include a rearrangement of the stack."], "conventions": "A shift is positive where the binding energy is higher, and counts from a layer's mean line in the clean stack: Al 2p and O 1s from that of the amorphous Al₂O₃ and W 4f from that of the electrode. A mean line is that of the layer's regular inner atoms, with their mean initial state and the mean screening of up to three of them. In the oxide they are those 3 to 5.5 Å from the metal, which screens them more than it would a thick film, and so unevenly that this zero is uncertain by a few tenths of an eV. A shift's initial-state part is that of the core's Kohn–Sham level in the ground state, and its final-state part is the rest, which comes from how the hole is screened. Each binding energy is calculated as a difference from the same line in a gas, and put on an absolute scale by the measured Al 2p at 79.33 eV in Al(C₅H₇O₂)₃ (as given in Schaaf, Lawrence Berkeley Laboratory preprint LBL-4176, 1975, on an old scale that is probably about 0.2 eV low), O 1s at 539.9 eV in H₂O (as given in Huang, J. Chem. Theory Comput., 20, 7990, 2024) and W 4f₇/₂ at 37.92 eV in W(CO)₆ (as given in Chen, Lawrence Berkeley Laboratory preprint LBL-11443, 1980). A shift uses no measured value. Bader charges are our DFT code's, in r²SCAN, without the hole. Atoms keep their numbers in the clean stack. A depth counts from the plane that divides two layers, which an interface's own atoms can lie on either side of. Added atoms follow the last. A change is an atom's binding energy with the defect, less its own in the clean stack. Places in Å count from the defect's centre, with z across the layers.", "mean_lines_of_the_clean_stack": [{"line": "W 4f", "layer": "electrode", "inner_atoms": 16, "of_which_a_hole_counts_in_the_mean": 1, "shift_eV": "the zero", "W 4f₇/₂ binding energy from the Fermi level, eV": {"r²SCAN": 31.12, "LAK": 31.19, "PBEsol": 31.16}, "standard_deviation_of_their_initial_state_shifts_in_PBEsol_eV": 0.02}, {"line": "Al 2p", "layer": "amorphous Al₂O₃", "inner_atoms": 24, "of_which_a_hole_counts_in_the_mean": 3, "shift_eV": "the zero", "Al 2p binding energy from the Fermi level, eV": {"r²SCAN": 75.48, "LAK": 75.54, "PBEsol": 75.42}, "standard_deviation_of_their_initial_state_shifts_in_PBEsol_eV": 0.29, "part of the line that is screening by the other layers, in the continuum model, eV": -0.61}, {"line": "O 1s", "layer": "amorphous Al₂O₃", "inner_atoms": 35, "of_which_a_hole_counts_in_the_mean": 3, "shift_eV": "the zero", "O 1s binding energy from the Fermi level, eV": {"r²SCAN": 532.08, "LAK": 532.12, "PBEsol": 532.11}, "standard_deviation_of_their_initial_state_shifts_in_PBEsol_eV": 0.33, "part of the line that is screening by the other layers, in the continuum model, eV": -0.52}], "the_same_atoms_in_the_clean_stack": [{"atom": "O101", "place": "1.3 Å outside the electrode's outer plane at interface 1", "bonds_angstrom": {"W67": 2.039, "W80": 2.112, "W78": 2.199}, "bond_angles_degrees": [83, 85, 93], "bader_charge": -1.26, "O 1s shift, eV": {"r²SCAN": -1.34, "LAK": -1.48, "PBEsol": -1.09}, "parts_of_PBEsol's_shift_eV": {"initial_state": 0.73, "final_state": -1.82}, "O 1s binding energy from the Fermi level, eV": {"r²SCAN": 530.74, "LAK": 530.63, "PBEsol": 531.02}}, {"atom": "W49", "place": "2.2 Å into the electrode from the electrode's outer plane at interface 1", "bonds_angstrom": {"W80": 2.7, "W54": 2.723, "W50": 2.732, "W59": 2.737, "W51": 2.743, "W48": 2.752, "W33": 2.759, "W65": 2.77, "W64": 3.148, "W52": 3.154, "W39": 3.182, "W44": 3.182, "W76": 3.21, "W71": 3.238}, "bader_charge": -0.03, "W 4f shift, eV": {"r²SCAN": 0.04, "LAK": 0.03, "PBEsol": 0.03}, "parts_of_PBEsol's_shift_eV": {"initial_state": 0.02, "final_state": 0.01}, "W 4f₇/₂ binding energy from the Fermi level, eV": {"r²SCAN": 31.15, "LAK": 31.23, "PBEsol": 31.19}}], "with_the_defect": [{"place": "in the electrode's outer plane at interface 1", "new_bonds_angstrom": {"W49–Al260": 2.73, "W54–Al260": 3.16, "W59–Al260": 3.12, "W64–Al260": 2.78, "W67–Al260": 2.84, "W76–Al260": 2.71, "W78–Al260": 3.18, "W79–Al260": 2.65, "O101–Al165": 1.85, "O101–Al201": 1.84, "Al126–O228": 1.87, "O247–Al260": 1.95}, "broken_bonds_angstrom": {"W78–O101": 3.23, "Al165–O228": 3.01}, "atoms_with_a_hole": [{"atom": "Al260", "which": "added", "place": "in the electrode's outer plane at interface 1", "bonds_angstrom": {"O247": 1.945, "W79": 2.654, "W76": 2.714, "W49": 2.73, "W64": 2.779, "W67": 2.845, "W59": 3.121, "W54": 3.163, "W78": 3.177}, "bader_charge": 1.71, "Al 2p shift, eV": {"r²SCAN": -2.63, "LAK": -2.76, "PBEsol": -2.36}, "parts_of_PBEsol's_shift_eV": {"initial_state": -0.94, "final_state": -1.42}, "Al 2p binding energy from the Fermi level, eV": {"r²SCAN": 72.84, "LAK": 72.79, "PBEsol": 73.06}}, {"atom": "O101", "which": "3.1 Å from the defect's centre", "place": "2.2 Å into the amorphous Al₂O₃ from the electrode's outer plane at interface 1", "bonds_angstrom": {"Al201": 1.844, "Al165": 1.846, "W67": 2.168}, "bond_angles_degrees": [103, 108, 123], "bader_charge": -1.56, "O 1s shift, eV": {"r²SCAN": -1.53, "LAK": -1.62, "PBEsol": -1.36}, "parts_of_PBEsol's_shift_eV": {"initial_state": -0.31, "final_state": -1.05}, "O 1s binding energy from the Fermi level, eV": {"r²SCAN": 530.54, "LAK": 530.5, "PBEsol": 530.75}, "its_gain_of_electrons_with_the_hole_in_r²SCAN": -0.01, "change_eV": {"r²SCAN": -0.2, "LAK": -0.13, "PBEsol": -0.27}, "parts_of_PBEsol's_change_eV": {"initial_state": -1.04, "final_state": 0.77}}, {"atom": "W49", "which": "bonded to the added Al", "place": "2.2 Å into the electrode from the electrode's outer plane at interface 1", "bonds_angstrom": {"W54": 2.71, "Al260": 2.73, "W33": 2.733, "W50": 2.734, "W51": 2.736, "W59": 2.74, "W48": 2.752, "W65": 2.753, "W52": 3.15, "W39": 3.156, "W64": 3.173, "W71": 3.177, "W44": 3.186, "W76": 3.23}, "bader_charge": -0.26, "W 4f shift, eV": {"r²SCAN": -0.13, "LAK": -0.13, "PBEsol": -0.13}, "parts_of_PBEsol's_shift_eV": {"initial_state": -0.12, "final_state": -0.01}, "W 4f₇/₂ binding energy from the Fermi level, eV": {"r²SCAN": 30.98, "LAK": 31.07, "PBEsol": 31.03}, "change_eV": {"r²SCAN": -0.17, "LAK": -0.16, "PBEsol": -0.16}, "parts_of_PBEsol's_change_eV": {"initial_state": -0.13, "final_state": -0.03}}], "near_atoms_angstrom": {"Al260": [0.0, 0.0, 0.0], "O247": [-0.45, -1.34, 1.33], "W79": [-0.18, 2.64, -0.16], "W76": [-2.6, 0.79, -0.05], "W49": [-1.13, -1.08, -2.24], "W64": [1.3, 0.96, -2.26], "W71": [0.29, -2.82, 0.0], "W67": [2.75, -0.73, 0.15], "Al165": [0.79, -1.3, 2.68], "W65": [-2.32, -2.04, 0.04], "W59": [-1.33, 1.66, -2.28], "O101": [2.23, -0.24, 2.2], "W54": [1.5, -1.73, -2.18], "W78": [2.42, 2.06, -0.07], "O252": [1.88, -2.4, 1.23], "O237": [0.22, -0.1, 3.87], "O248": [-3.76, 1.05, 1.52]}, "PBEsol's initial-state changes of the near atoms' lines, with no hole, eV": {"O247 1s": -0.19, "W79 4f": -0.08, "W76 4f": -0.03, "W49 4f": -0.13, "W64 4f": -0.08, "W71 4f": -0.1, "W67 4f": 0.23, "Al165 2p": -0.53, "W65 4f": 0.02, "W59 4f": -0.02, "O101 1s": -1.04, "W54 4f": 0.07, "W78 4f": -0.36, "O252 1s": -0.02, "O237 1s": -0.01, "O248 1s": -0.02}}], "agreement_of_the_functionals_on_the_changes": {"margin": 0.1, "all methods": {"on_each_atom's_sign": {"agree": 2, "disagree": 0}, "on_each_pair's_order": {"agree": 0, "disagree": 0, "too_close_to_tell": 1}}, "LAK against r²SCAN": {"on_each_atom's_sign": {"agree": 2, "disagree": 0}, "on_each_pair's_order": {"agree": 0, "disagree": 0, "too_close_to_tell": 1}, "mean_difference": 0.04, "mean_absolute_difference_as_percent_of_the_mean_size": 21.6, "mean_absolute_difference_in_changes_between_atoms_as_percent_of_their_mean_size": null}, "PBEsol against r²SCAN": {"on_each_atom's_sign": {"agree": 2, "disagree": 0}, "on_each_pair's_order": {"agree": 0, "disagree": 0, "too_close_to_tell": 1}, "mean_difference": -0.03, "mean_absolute_difference_as_percent_of_the_mean_size": 21.6, "mean_absolute_difference_in_changes_between_atoms_as_percent_of_their_mean_size": null}}, "median minutes for one hole on 32 CPUs, with each functional starting from the last one's orbitals": {"PBEsol": 10.2, "r²SCAN": 5.4, "LAK": 7.3}, "run_times": ["single points of the ground state in VASP, in PBEsol, then r²SCAN, then LAK, 2 runs (259 atoms): 1,750 to 1,921 s each on 32 vCPUs (AMD EPYC).", "single points with a core hole in VASP, in PBEsol, then r²SCAN, then LAK, 12 runs (259 atoms): 974 to 2,032 s each on 32 vCPUs (AMD EPYC, Intel Xeon)."]}